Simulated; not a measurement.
{"film": "amorphous In–Zn oxide (In:Zn = 1:3)", "defect": "an oxygen vacancy", "method": "Plane-wave PAW DFT in VASP 6.6.1, with the potentials In_d, Ga_d_GW, Zn, O and H, at 450 eV, in a periodic amorphous cell of about 72 metal atoms, made self-consistent at the one k-point (¼, ¼, ¼). Each run begins with a rough one in PBEsol, which in a charged cell gives a BRMIX warning, as it starts from neutral atoms. Every run is a single point at a structure that r²SCAN relaxed in our DFT code, in a cell that a learned potential had quenched. A defect's structure is a minimum from a search about one site. It needn't be the lowest there, nor its charge the stable one. The cell has one defect for about 100 O, and a uniform background cancels any charge. Its O are matched to the perfect film's by the least movement, which also names any vacant site, and a distance from the defect is from the nearest of that site and its H. The O K edge is the absorption of X-rays by one O's 1s electron, in the dipole approximation, as the mean of three polarisations. The cell is made self-consistent, without spin, with a whole 1s electron or half of one taken from that O and from the cell, in the meta-GGA r²SCAN or LAK. With that density held, the empty levels are found at four special k-points. A line's energy is its level, plus the cost in total energy of the whole hole in the same functional, plus one constant for each method, which puts crystalline ZnO's highest peak at 537.6 eV, the median of seven published spectra, which span 1.1 eV. Lines are Gaussians, 1 eV wide at half height, and there are no vibrations or excitations of a second electron. Everything is for 528 to 548 eV. The edge is where the cross-section first reaches 0.25 Mb, the mean energy is weighted by it, and a peak is a maximum that stands out by 3% of the highest. An initial-state shift is the depth of r²SCAN's 1s level with no hole, less the mean in the perfect cell. For that, the levels of the half of the atoms that lie furthest from the defect are aligned with the perfect cell's. The O is the hydroxyl's, or at a vacancy the one within 4 Å whose level the vacancy changes most, up or down. It's compared with the O at the same site of the perfect film. A film's spectrum would be the mean over all its O. The initial-state shifts aren't corrected for the charged defect's periodic images or background. In, Ga and Zn count as bonded to O within 2.65, 2.35 and 2.5 Å, and to H within 2.45, 2.2 and 2.25, and H to O within 1.3.", "film's_making": "The film is modelled by 7 cubic, periodic and stoichiometric cells of 153 atoms, with no surface and no hydrogen of their own. A learned potential cooled each from a melt, at 30 K/ps from 1,900 to 700 K, at no pressure. Most compositions were cooled more slowly, but those like this one then tend to crystallise. 3 more of this film's cells were dropped for beginning to crystallise. r²SCAN relaxed the cells to zero pressure, though a cube keeps a shear stress of about 1 GPa, and aged them: it put a vacancy (neutral, and +2) or a proton at each O, or a hydride beside each metal atom, relaxed, undid that and relaxed again, and kept any form that was over 0.04 eV lower with no O–O or metal–metal bond. A wider search can still find lower ones. A sputtered or ALD film isn't made so, and its structure may differ.", "known_errors": "At three sites in r²SCAN with a whole hole, a 3×3×3 mesh in place of the four k-points changed the cross-section by 1% on average, and moved the edge and peaks by at most 0.1 eV, though a faint peak can come or go. No larger cell was tried, and no second code has repeated a spectrum.", "lab_check": "Six measured peaks of crystalline β-Ga₂O₃, In₂O₃ and Mg(OH)₂ were compared with our nearest ones. On the scale that we had fixed beforehand, from the highest peaks of ZnO and MgO, r²SCAN's with a whole hole were 1.0 eV off on average, or 30% of the peaks' spacing, which misses our bar of 15%. That matched different peaks of MgO, so after seeing the spectra we set the scale here on ZnO alone. On it the miss is 0.5 eV (15%) with a whole hole in either functional, which is no fresh test. Half a hole does as well on the oxides, but gives no separate first peak in the hydroxide. The heights weren't checked, and we found no measured spectrum of a film like these or of a defect.", "series": "O K edges: oxygen vacancies in amorphous In–Zn oxide (In:Zn = 1:3)", "cell": {"name": "cell 4, site 144", "atoms_with_no_defect": "In18 Zn54 O81", "side_Å": 12.36, "film's_density_g/cm³": 6.03}, "charge": "+2", "metals_about_the_vacant_site_in_the_perfect_film": "Zn4", "atoms_within_4_Å_of_the_defect_or_described_below,_by_their_numbers_in_this_cell,_xyz_in_Å": "the vacant site: 0.00 0.00 0.00; Zn 60: 1.10 -1.28 1.66; Zn 25: 1.34 0.81 -1.97; Zn 28: -1.07 2.16 1.05; Zn 32: -1.15 -2.38 0.14; O 108: 2.11 1.77 -0.50; O 109: -0.56 -1.98 1.94; O 92: -0.37 -2.37 -1.57; O 138: -2.32 0.91 1.82; O 82: 2.44 -0.04 1.91; O 119: -1.87 2.61 -0.63; Zn 43: 1.53 -2.47 -1.55; O 88: -2.95 -1.60 -0.25; O 149: 1.83 -2.80 0.57; O 99: 2.13 -0.83 -2.54; O 116: -2.11 -0.13 -2.73; O 126: 0.39 2.66 2.17; Zn 58: -3.52 0.03 0.60; O 150: 0.16 1.82 -3.07; Zn 59: -2.76 1.36 -1.85; In 9: 2.44 2.06 1.77", "about_this_form": ["The film doesn't go back once this defect is undone, so its changes include a lasting rearrangement."], "O": "atom 116", "is": "the most changed O within 4 Å", "neighbours_(and_how_many_O_each_metal_has)": "Zn at 1.85 Å (4 O), Zn at 1.86 Å (4 O), In at 2.02 Å (6 O)", "from_the_defect_Å": 3.45, "in_the_perfect_film": "Zn at 1.93 Å (4 O), Zn at 1.93 Å (4 O), Zn at 2.05 Å (4 O), In at 2.12 Å (6 O)", "moved_from_there_Å": 0.28, "initial-state_shift_in_r²SCAN_eV": -0.73, "of_which_the_change_from_the_perfect_film_eV": -0.99, "absorption_in_the_perfect_film": {"cross-section_in_Mb_at_every_0.5_eV_from_528_eV": {"r²SCAN, whole hole": "0.00 0.00 0.00 0.00 0.00 0.01 0.03 0.10 0.23 0.43 0.68 0.91 0.94 0.86 0.80 0.76 0.75 0.83 0.88 0.83 0.75 0.68 0.64 0.60 0.53 0.51 0.52 0.51 0.49 0.45 0.41 0.39 0.38 0.39 0.41 0.45 0.46 0.42 0.38 0.36 0.33", "r²SCAN, half a hole": "0.00 0.00 0.00 0.00 0.01 0.03 0.08 0.16 0.28 0.45 0.66 0.83 0.89 0.91 0.90 0.84 0.85 0.90 0.93 0.95 0.96 0.94 0.85 0.71 0.64 0.65 0.65 0.65 0.62 0.56 0.51 0.47 0.46 0.48 0.53 0.56 0.52 0.49 0.45 0.42 0.36", "LAK, whole hole": "0.00 0.00 0.00 0.00 0.00 0.01 0.04 0.11 0.24 0.45 0.70 0.90 0.93 0.85 0.79 0.75 0.73 0.81 0.85 0.79 0.70 0.64 0.61 0.57 0.50 0.48 0.50 0.48 0.47 0.44 0.40 0.39 0.38 0.38 0.40 0.43 0.45 0.42 0.38 0.36 0.33"}, "peaks_in_eV_(and_Mb)": {"r²SCAN, whole hole": "533.8 (0.95), 536.9 (0.88), 545.9 (0.47)", "r²SCAN, half a hole": "534.7 (0.91), 538.1 (0.96), 545.4 (0.56)", "LAK, whole hole": "533.8 (0.94), 536.9 (0.85), 545.9 (0.46)"}, "edge_eV": {"r²SCAN, whole hole": 532.06, "r²SCAN, half a hole": 531.88, "LAK, whole hole": 532.02}, "mean_energy_eV": {"r²SCAN, whole hole": 538.82, "r²SCAN, half a hole": 539.03, "LAK, whole hole": 538.78}}, "absorption_with_the_defect": {"cross-section_in_Mb_at_every_0.5_eV_from_528_eV": {"r²SCAN, whole hole": "0.00 0.00 0.00 0.00 0.02 0.05 0.12 0.26 0.43 0.63 0.74 0.72 0.72 0.75 0.69 0.62 0.67 0.69 0.61 0.56 0.59 0.63 0.69 0.72 0.65 0.53 0.47 0.48 0.50 0.47 0.46 0.48 0.47 0.44 0.45 0.45 0.42 0.42 0.41 0.40 0.38", "r²SCAN, half a hole": "0.00 0.00 0.00 0.02 0.05 0.10 0.18 0.30 0.45 0.60 0.67 0.71 0.78 0.81 0.75 0.71 0.73 0.77 0.72 0.68 0.69 0.72 0.80 0.82 0.74 0.65 0.63 0.63 0.57 0.55 0.57 0.58 0.54 0.55 0.55 0.51 0.49 0.49 0.49 0.45 0.42", "LAK, whole hole": "0.00 0.00 0.00 0.00 0.02 0.06 0.14 0.29 0.45 0.62 0.72 0.73 0.75 0.75 0.66 0.59 0.64 0.64 0.57 0.55 0.58 0.62 0.67 0.69 0.61 0.50 0.45 0.47 0.48 0.45 0.45 0.46 0.45 0.43 0.44 0.43 0.40 0.40 0.41 0.40 0.37"}, "peaks_in_eV_(and_Mb)": {"r²SCAN, whole hole": "533.1 (0.74), 534.4 (0.75), 536.3 (0.69), 539.4 (0.72), 541.9 (0.50)", "r²SCAN, half a hole": "534.4 (0.82), 536.5 (0.77), 539.3 (0.83), 543.3 (0.58)", "LAK, whole hole": "534.3 (0.76), 536.3 (0.66), 539.4 (0.69), 541.9 (0.48)"}, "edge_eV": {"r²SCAN, whole hole": 531.48, "r²SCAN, half a hole": 531.29, "LAK, whole hole": 531.37}, "mean_energy_eV": {"r²SCAN, whole hole": 538.92, "r²SCAN, half a hole": 539.09, "LAK, whole hole": 538.84}}, "change_from_the_perfect_film_eV": {"edge": {"r²SCAN, whole hole": -0.58, "r²SCAN, half a hole": -0.59, "LAK, whole hole": -0.64}, "mean energy": {"r²SCAN, whole hole": 0.1, "r²SCAN, half a hole": 0.06, "LAK, whole hole": 0.07}}, "run_times": ["r²SCAN ground state, with core levels and field gradients, in VASP, 2 runs (152 to 153 atoms): 417 to 548 s each on 16 vCPUs (AMD EPYC).", "r²SCAN single point with a core hole, and its absorption at that density, in VASP, 2 runs (152 to 153 atoms): 1,558 to 1,643 s each on 16 vCPUs (AMD EPYC).", "r²SCAN single point with half a core hole, and its absorption at that density, in VASP, 2 runs (152 to 153 atoms): 1,265 to 1,641 s each on 16 vCPUs (AMD EPYC).", "LAK single point with a core hole, and its absorption at that density, in VASP, 2 runs (152 to 153 atoms): 1,352 to 1,583 s each on 16 vCPUs (AMD EPYC, Intel Xeon).", "LAK ground state, with core levels and field gradients, in VASP, 2 runs (152 to 153 atoms): 448 to 670 s each on 16 vCPUs (AMD EPYC)."]}